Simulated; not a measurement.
{"formula": "BaGeSiS4", "space_group": "P2_1/m", "property": "surface energy and band edges", "of": {"face": "(1 0 -1)", "termination": "S, with Ba at 0.17 Å beneath it as cut"}, "method": {"name": "r²SCAN+rVV10 on a slab, with HSE06 for the band edges that are marked so", "program": "dft", "known_error": "In our tests on ten faces, ionisation energies were on average 0.4 eV off in HSE06 and 0.8 in r²SCAN, and up to 1.1 and 1.7 too low (MgO), and seven faces' affinities 0.3 and 0.4 eV off on average, and up to 0.9 and 1.2; the surface energy is untested."}, "notes": ["The cut breaks 3.4 Ba–S (3.12 Å) bonds per nm², for the two new faces together.", "The slab is bare and stoichiometric. A learned potential (PET-OMat) chose its cut and starting positions, from which r²SCAN+rVV10 relaxed it, with its middle held. A reconstruction may have been missed.", "The remaining notes are on the crystal's structure and ground state.", "The gap in r²SCAN+rVV10 is typically 20 to 30% too narrow, by our tests."], "values": {"surface_energy_J_per_m2": 0.28, "ionisation_energy_eV": 5.02, "electron_affinity_eV": 2.26, "ionisation_energy_hse06_eV": 5.39, "electron_affinity_hse06_eV": 2.0, "gap_at_face_eV": 2.76, "tensile_surface_stress_averaged_over_directions_N_per_m": 0.2, "outer_atoms_move_out_from_slab_middle_A": {"S": -0.03}}, "structure": {"cell": {"a": 7.403, "b": 6.544, "c": 7.725, "beta": 108.06}, "sites": [["Ba", "2e", 0.012, 0.25, 0.2469], ["Ge", "2e", 0.4877, 0.25, 0.2362], ["Si", "2e", 0.309, 0.25, 0.7721], ["S", "2e", 0.072, 0.25, 0.8646], ["S", "2e", 0.585, 0.25, 0.9694], ["S", "4f", 0.2856, 0.5049, 0.5933]], "relaxed_in": "r²SCAN+rVV10", "starting_structure": "a calculated one from the Alexandria database", "slab": {"atoms": 42, "thickness_A": 18.3, "surface_cell": {"a": 6.54, "b": 8.89, "gamma": 90.0}}}, "ground_state": {"method": "r²SCAN+rVV10", "program": "dft", "energy_above_hull_meV_per_atom": 30, "magnetic_order": "none"}, "run_times": {"this_property": ["The learned potential PET-OMat, first guess at the structure, which DFT may not use (14 atoms): 13 s on 4 vCPUs (AMD EPYC).", "The learned potential PET-OMat, screening and relaxations of candidate slabs, 3 runs (at most 128 atoms): from 50 s (1 face) to 5.5 min (14 faces) on 16 vCPUs (AMD EPYC), summing to 7.6 min.", "r²SCAN+rVV10 relaxation in a fixed cell, 6 runs (cell with vacuum): from 15 s (28 atoms, 9 k-points, 5 steps) to 58 s (42 atoms, 6 k-points, 7 steps) on 16 vCPUs, summing to 3.0 min.", "r²SCAN+rVV10 single point, 7 runs (cell with vacuum): from 11 s (42 atoms, 4 k-points) to 32 s (70 atoms, 9 k-points) on 16 vCPUs, summing to 2.3 min.", "r²SCAN+rVV10 single point, 5 runs: from 11 s (14 atoms, 54 k-points) to 22 s (28 atoms, 4 k-points, cell with vacuum) on 4 vCPUs (Intel Xeon), summing to 84 s.", "r²SCAN+rVV10 single point with band energies, 3 runs (cell with vacuum): from 30 s (42 atoms, 12 k-points, bands at 16 k-points) to 82 s (70 atoms, 9 k-points, bands at 17 k-points) on 16 vCPUs (AMD EPYC), summing to 2.5 min.", "r²SCAN+rVV10 single point with band energies, 2 runs (14 atoms, 24 k-points, bands at 1 k-point): 9 s each on 4 vCPUs (Intel Xeon).", "HSE06 single point with band energies (14 atoms, 24 k-points, bands at 4 k-points): 15 s on 16 vCPUs (AMD EPYC).", "HSE06 single point, 3 runs (4 k-points, cell with vacuum): from 25 s (28 atoms) to 66 s (42 atoms) on 16 vCPUs, summing to 2.0 min.", "Together these used 4.8 vCPU-hours.", "These runs were for 3 cuts of its faces together."]}}